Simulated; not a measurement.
{"formula": "Sc6WSb2", "space_group": "P-62m", "property": "orbital make-up of the electronic states", "method": {"name": "r²SCAN, with Löwdin's projections of the states", "program": "our DFT code", "known_error": "In our tests on 61 crystals, our DFT code and VASP agreed within 0.05 eV on a centre and 1 point on a share nine times in ten, but another choice of orbitals often changes a share by 10 to 60% of itself, and typically moves a centre by 0.1 eV, or by 0.3 for an early metal's d and 0.7 for a metal's p."}, "notes": ["Our DFT code projects the states on free atoms' orbitals, made orthogonal by Löwdin's method, and our own script averages over energy, so counts and shares are approximate.", "A shell's centre is the mean energy of the middle 80% of its filled states, over all its element's atoms, and its marks are the means around their 10% and 90% points. Its count includes its share of the bonds, so a formally empty shell has one too.", "Energies are from the Fermi level, and states are counted down to −17 eV. A shell may have gaps between its marks, so its centre is a mean and needn't be a level. Weight in a distant band can pull a mark far out, and the centre too.", "Densities of states are of both spins, and are converged to about 5%, except beside narrow peaks and in dips. Those at the Fermi level are averaged over about 0.1 eV, so beside a steep edge they take in its tail.", "The rest of the states lies in shells that aren't named, such as most elements' outer s, or in no orbital, as between the atoms. Most metals' empty p shells aren't projected on, so their neighbours' counts and shares take in part of that weight.", "The d shell of Sc is wide enough to take in part of the neighbours' states, so its weight in the filled states and at the Fermi level can be too high.", "These states are calculated without spin–orbit coupling, which would split Sb 5p and W 5d."], "values": {"filled_shells": {"Sc 3d": {"electrons_per_atom": 1.8, "centre_eV": -1.53, "lower_mark_eV": -3.9, "upper_mark_eV": -0.3}, "W 5d": {"electrons_per_atom": 5.3, "centre_eV": -1.45, "lower_mark_eV": -2.1, "upper_mark_eV": -1.0}, "Sb 5s": {"electrons_per_atom": 1.6, "centre_eV": -9.95, "lower_mark_eV": -10.4, "upper_mark_eV": -8.1}, "Sb 5p": {"electrons_per_atom": 4.1, "centre_eV": -3.18, "lower_mark_eV": -4.5, "upper_mark_eV": -1.5}}, "states_at_the_fermi_level_per_eV_per_atom": 0.37, "mean_states_per_eV_per_atom_in_ranges_from_the_fermi_level": {"−1.5 to 0 eV": 0.88, "−0.3 to 0 eV": 0.56, "0 to 0.3 eV": 0.44, "0 to 1.5 eV": 1.0}, "shares_at_the_fermi_level_percent": {"Sc 3d": 84, "Sb 5p": 3, "W 5d": 2, "the rest": 11}, "states_at_the_fermi_level_per_eV_per_atom_of_its_element": {"Sc 3d": 0.46, "W 5d": 0.07, "Sb 5s": 0.006, "Sb 5p": 0.049}}, "structure": {"cell": {"a": 7.604, "c": 4.123}, "sites": [["Sc", "3f", 0.3949, 0, 0], ["Sc", "3g", 0.7623, 0, 0.5], ["W", "1a", 0, 0, 0], ["Sb", "2d", "1/3", "2/3", 0.5]], "relaxed_in": "r²SCAN", "starting_structure": "a calculated one from the Alexandria database"}, "ground_state": {"method": "r²SCAN", "program": "our DFT code", "energy_above_hull_meV_per_atom": 33, "magnetic_order": "none"}, "notes_on_the_results": {"notes": ["Within 1.5 eV of the Fermi level the density of states, per eV and atom and averaged over about 0.1 eV, is highest (1.99) at +1.25 eV. It stays above half of that from +0.78 to +1.43 eV. Within 1.5 eV of the Fermi level it is lowest (0.35) at −0.95 eV."]}, "run_times": {"this_property": ["Our DFT code, r²SCAN single point with density of states (9 atoms, 324 k-points, 1,600-point k-mesh for the density of states): 23 s on 16 vCPUs (AMD EPYC)."]}}